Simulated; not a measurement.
{"formula": "RbCuUSe3", "space_group": "Cmcm", "property": "Bader charges", "method": {"name": "r²SCAN+rVV10, with Bader's analysis of the density", "program": "our DFT code", "known_error": "In our tests on over 100 crystals, our DFT code's and VASP's mean charges of an element differed by 0.01 e in the median, and by about 0.3 e at most, in perchlorates, where our DFT code's match a calculation with all the electrons."}, "notes": ["A Bader charge is not an oxidation state: in a salt it's usually smaller, and in an alloy it also counts how the atoms share the space.", "Our own script averages the atoms' charges, and gives any maximum of the density on a bond between two like atoms of a non-metal or metalloid to those atoms.", "The values leave out spin–orbit coupling.", "The remaining notes are on the crystal's structure and ground state.", "A partly filled 5f shell has several states in r²SCAN, and a calculation can end in one that is up to 0.1 eV per atom above the lowest, with another gap and another ranking of the magnetic orders.", "The ground state's moments on uranium are the spins alone, without the orbital moments that spin–orbit coupling brings. The real moments on uranium, and their order, may be quite different, or they may vanish.", "r²SCAN puts the filled 5f levels of uranium too high and the empty ones too low, so the real gap may be much wider than r²SCAN's.", "With spin–orbit coupling a gap in r²SCAN+rVV10 is usually too narrow, so it needn't be nearer the real one than the gap without.", "r²SCAN+rVV10 can choose the wrong magnetic order, or give one to a crystal that really has none."], "caution": "The crystal's structure or ground state is in some doubt; see the notes after the results.", "values": {"mean_charges_e": {"Rb": 0.81, "Cu": 0.33, "U": 1.95, "Se": -1.03}, "mean_basin_volumes_Å3": {"Rb": 27.3, "Cu": 14.6, "U": 20.4, "Se": 33.8}}, "structure": {"cell": {"a": 4.103, "b": 14.897, "c": 10.718}, "sites": [["Rb", "4c", 0, 0.2572, 0.25], ["Cu", "4c", 0, 0.5353, 0.25], ["U", "4a", 0, 0, 0], ["Se", "4c", 0, 0.9402, 0.25], ["Se", "8f", 0, 0.3745, 0.5621]], "relaxed_in": "r²SCAN+rVV10", "starting_structure": "a calculated one from the Open Quantum Materials Database"}, "ground_state": {"method": "r²SCAN+rVV10", "program": "our DFT code", "energy_above_hull_meV_per_atom": 0, "magnetic_order": "ferromagnetic", "kind_of_order_is_decided_in_this_method": false}, "notes_on_the_results": {"notes": ["The remaining notes are on the crystal's structure and ground state.", "The magnetic order is undecided, since the lowest states are too close to rank with confidence."]}, "run_times": {"this_property": ["Our DFT code, r²SCAN+rVV10 single point with Bader charges (12 atoms, 120 k-points, spin-polarised): 4.3 min on 16 vCPUs (Intel Xeon)."]}}